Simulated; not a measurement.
{"formula": "LuCu2O4", "space_group": "C2/c", "property": "surface energy and band edges", "of": {"face": "(1 1 0)", "termination": "half a plane of Cu, with LuO at 0.62 Å beneath it as cut"}, "method": {"name": "r²SCAN on a slab", "program": "dft", "known_error": "Magnets with a gap are untested, and on ten faces of other crystals ionisation energies were on average 0.8 eV too low in r²SCAN and 0.4 eV off in HSE06, and up to 1.7 and 1.1 too low."}, "notes": ["Those differ slightly, which adds to the error of any difference between the runs, and can by itself fail a check.", "The slab was started in the crystal's magnetic order, and no other was tried at the face.", "The band edges given are the crystal's own.", "The surface stress is rough: in our test on one face of a metal, it went from 0.8 to 1.9 N/m with the mesh and the thickness.", "The moments are sizes, for each element's outermost atoms, however deep those lie. Each is within a sphere whose radius is about 0.4 of its atom's shortest bond, so a change in that bond at the face changes the value by that alone.", "The cut leaves half of one plane on each side, and a face that ends in a whole plane can have very different values.", "The cut breaks 19.7 Lu–O (2.31 to 2.36 Å) and 6.6 Cu–O (1.83 to 1.86 Å) bonds per nm², for the two new faces together.", "The slab's atoms weren't shaken in DFT, so any distortion that orders the orbitals at the face may have been missed. In our tests with a U on six faces whose ions have a choice of orbitals, shaking lowered two surface energies, by 12 and 23%.", "The slab is bare and stoichiometric. A learned potential (PET-OMat) chose its cut and starting positions, from which r²SCAN relaxed it, with its middle held. A reconstruction may have been missed.", "The remaining notes are on the crystal's structure and ground state.", "r²SCAN can choose the wrong magnetic order, or give one to a crystal that really has none."], "caution": "Some of these results are doubtful; see the notes after them.", "values": {"surface_energy_J_per_m2": 2.07, "ionisation_energy_eV": 5.68, "electron_affinity_eV": 5.3, "work_function_eV": 5.34, "gap_at_face_eV": 0.0, "tensile_surface_stress_averaged_over_directions_N_per_m": 0.1, "outer_atoms_move_out_from_slab_middle_A": {"Cu": -0.17}, "moment_within_spheres_of_topmost_atoms_μB": {"Cu": 0.32}, "their_moment_within_spheres_in_the_crystal_μB": {"Cu": 0.02}}, "structure": {"cell": {"a": 7.741, "b": 9.492, "c": 5.531, "beta": 133.64}, "sites": [["Lu", "4e", 0, 0.3752, 0.25], ["Cu", "4a", 0, 0, 0], ["Cu", "4c", 0.25, 0.25, 0], ["O", "8f", 0.1563, 0.1794, 0.2028], ["O", "8f", 0.2055, 0.4258, 0.0965]], "relaxed_in": "r²SCAN", "starting_structure": "a guess, made by putting other elements into another crystal's structure, and relaxing or resizing it with learned potentials", "slab": {"atoms": 140, "thickness_A": 24.1, "surface_cell": {"a": 6.21, "b": 9.88, "gamma": 96.5}}}, "ground_state": {"method": "r²SCAN", "program": "dft", "energy_above_hull_meV_per_atom": 0, "magnetic_order": "antiferromagnetic"}, "notes_on_the_results": {"notes": ["Relaxing moves O atoms by up to 1.6 Å, so the values are of a face that has rearranged, and may no longer end as it was cut.", "The slab has no gap. That may be because its faces have states of their own, but also because its d or f electrons have filled other orbitals than in the crystal, so all its values are doubtful.", "A calculation of the band edges in HSE06 failed.", "Another cut of this face, which the learned potential puts about as low or lower, wasn't calculated to the end or failed a check.", "The remaining notes are on the crystal's structure and ground state.", "Without a U, the gap in r²SCAN of a compound with moments on an open d shell can be several times too narrow."]}, "run_times": {"this_property": ["The learned potential PET-OMat, first guess at the structure, which DFT may not use (14 atoms): 9 s on 4 vCPUs (AMD EPYC).", "The learned potential PET-OMat, screening and relaxations of candidate slabs, 3 runs (at most 96 atoms): from 2.2 min (1 face) to 6.9 min (13 faces) on 16 vCPUs (AMD EPYC), summing to 11 min.", "r²SCAN single point, 20 runs (spin-polarised): from 17 s (14 atoms, 210 k-points) to 12 min (112 atoms, 15 k-points, cell with vacuum) on 16 vCPUs, summing to 79 min.", "r²SCAN single point, 4 runs (spin-polarised, cell with vacuum): from 7.5 min to 10 min (both of those: 70 atoms, 90 k-points) on 32 vCPUs (AMD EPYC), summing to 34 min.", "r²SCAN relaxation in a fixed cell, 8 runs (spin-polarised, cell with vacuum): from 4.0 min (70 atoms, 16 k-points, 6 steps) to 13 min (84 atoms, 24 k-points, 6 steps) on 16 vCPUs (AMD EPYC), summing to 62 min.", "r²SCAN relaxation in a fixed cell (140 atoms, 24 k-points, spin-polarised, cell with vacuum, 5 steps): 7.8 min on 32 vCPUs (AMD EPYC).", "r²SCAN single point with band energies, 3 runs (spin-polarised): from 17 s (14 atoms, 128 k-points, bands at 1 k-point) to 12 min (112 atoms, 15 k-points, bands at 17 k-points, cell with vacuum) on 16 vCPUs (AMD EPYC), summing to 22 min.", "r²SCAN single point with band energies (14 atoms, 60 k-points, bands at 1 k-point, spin-polarised): 27 s on 4 vCPUs (AMD EPYC).", "r²SCAN single point with band energies (70 atoms, 90 k-points, bands at 29 k-points, spin-polarised, cell with vacuum): 8.6 min on 32 vCPUs (AMD EPYC).", "HSE06 single point with band energies (14 atoms, 60 k-points, bands at 5 k-points, spin-polarised): 46 s on 16 vCPUs (AMD EPYC).", "HSE06 single point, 2 runs (70 atoms, 6 k-points, spin-polarised, cell with vacuum): 1.9 to 2.1 h each on 32 vCPUs (AMD EPYC).", "r²SCAN relaxation in a fixed cell (42 atoms, 16 k-points, spin-polarised, cell with vacuum, 7 steps): 13 min on 16 vCPUs (AMD EPYC).", "HSE06 single point (42 atoms, 16 k-points, spin-polarised, cell with vacuum): 8.9 min on 16 vCPUs (AMD EPYC).", "HSE06 single point, unfinished (84 atoms, 12 k-points, spin-polarised, cell with vacuum): 7.5 h on 32 vCPUs (AMD EPYC).", "Together these used 446 vCPU-hours.", "These runs were for 5 cuts of its faces together."]}}